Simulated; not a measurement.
{"formula": "C8H10N8O2", "space_group": "P2_1/c", "property": "refractive index and optical absorption", "method": {"name": "r²SCAN+rVV10 by independent particles, moved to HSE06's gap, without excitons, local fields, phonons or spin–orbit coupling", "program": "dft", "known_error": "In our tests on three crystals of molecules or rare-gas atoms the refractive index was 6 to 9% too high, partly because their relaxed cells are denser than the measured ones."}, "notes": ["Local fields, which are strong in a molecule or a molecular ion, would lower the index most along its bonds, and can halve the birefringence, though they hardly changed a carbonate's.", "The onsets rest on HSE06's gap, which is too narrow in such crystals, and leave out excitons, which lower a real edge and so take back much of that error, or reverse it. In our two tests, that gap lay 0.3 and 0.4 eV above the measured edge of absorption.", "The remaining notes are on the crystal's structure and ground state.", "In a crystal of molecules, the gap in r²SCAN+rVV10 was typically 35 to 45% narrower than by G₀W₀ in our tests."], "values": {"refractive_index_at_long_wavelengths": 1.83, "electronic_permittivity": 3.37, "refractive_index_at_589_nm": 1.91, "refractive_index_at_589_nm_by_polarisation": {"at 30° from a": 1.51, "at 31° from c": 2.0, "along b": 2.15}, "birefringence_at_long_wavelengths": 0.55, "birefringence_at_589_nm": 0.646, "abbe_number": 14, "onset_of_direct_absorption_at_1_per_μm_eV": 3.87, "onset_above_band_gap_eV": 0.0, "onset_of_direct_absorption_at_10_per_μm_eV": 3.91, "direct_absorption_at_589_nm_per_μm": 0, "efficiency_of_an_ideal_solar_cell_0.5_μm_thick_by_direct_absorption_percent": 0.1}, "structure": {"cell": {"a": 3.598, "b": 12.285, "c": 11.476, "beta": 91.44}, "sites": [["C", "4e", 0.0597, 0.0947, 0.0639], ["C", "4e", 0.1029, 0.5999, 0.5478], ["C", "4e", 0.1615, 0.5043, 0.6117], ["C", "4e", 0.2122, 0.7049, 0.5952], ["H", "4e", 0.1057, 0.1682, 0.114], ["H", "4e", 0.0972, 0.1387, 0.5825], ["H", "4e", 0.247, 0.0273, 0.6317], ["H", "4e", 0.2836, 0.5064, 0.6988], ["H", "4e", 0.4782, 0.1692, 0.7413], ["O", "4e", 0.2069, 0.1037, 0.6522], ["N", "4e", 0.1447, 0.6984, 0.0467], ["N", "4e", 0.2949, 0.6243, 0.1196], ["N", "4e", 0.3997, 0.7225, 0.6962], ["N", "4e", 0.4499, 0.6706, 0.2096]], "relaxed_in": "r²SCAN+rVV10", "starting_structure": "a measured one from the Crystallography Open Database"}, "ground_state": {"method": "r²SCAN+rVV10", "program": "dft", "energy_above_hull_meV_per_atom": 240, "magnetic_order": "none"}, "notes_on_the_results": {"notes": ["Every transition is moved up by 0.69 eV, which makes the least direct gap 3.87 eV, as in HSE06. That is also its band gap.", "The transition across r²SCAN+rVV10's least direct gap, at Γ, is allowed: its Kane energy 2|p|²/m is 1.38 eV, as a mean over polarisations.", "Some polarisation reaches 1 per μm at 3.87 eV, and at 4.20 eV all of them do, a spread of 0.33 eV. The first polarisation lies at 44° from a and the last at 36° from a, 80° apart.", "Up to 11 eV, the mean ε₂, smoothed by 0.1 eV, has 5 peaks, of which the lowest in energy and the most prominent are 6.8 at 4.4 eV, 3.1 at 5.9 eV, 1.8 at 6.4 eV and 2.6 at 7.8 eV.", "The remaining notes are on the crystal's structure and ground state.", "Its volume ends 5% smaller than in the measured structure from which it began. The calculation leaves out thermal and zero-point expansion."]}, "run_times": {"this_property": ["HSE06 single point with band energies (56 atoms, 12 k-points, bands at 7 k-points): 24 s on 16 vCPUs (AMD EPYC).", "r²SCAN+rVV10 single point with independent-particle optics (56 atoms, 40 k-points, 20-point k-mesh for the optics, 222 bands, k·p interpolation between the k-points): 42 s on 16 vCPUs (AMD EPYC).", "r²SCAN+rVV10 single point with independent-particle optics (56 atoms, 40 k-points, 1 k-point for the optics, 77 empty bands): 29 s on 16 vCPUs (AMD EPYC).", "Together these used 25 vCPU-minutes."]}}